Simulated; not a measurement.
{"film": "amorphous In–Ga–Zn oxide (In:Ga:Zn = 1:3:2)", "defect": "one added O", "series": "Added O atoms in amorphous In–Ga–Zn oxide (In:Ga:Zn = 1:3:2), from site to site", "method": "Plane-wave PAW DFT in our DFT code, at the one k-point (¼, ¼, ¼) and at the film's own fixed lattice. r²SCAN found the structures, with the middle of a smooth cutoff at 330 eV in the searches and then at 540 eV. HSE06, DD-PBE0 and HISS are single points at those structures, at 510 eV. DD-PBE0 has 1/ε∞ = 0.294 of exact exchange, by the film's calculated ε∞, and HISS is a double range-separated hybrid. An even number of electrons was relaxed without spin, and then tested for a lower magnetic state in r²SCAN, but in the hybrids only at a peroxide's saddles with a narrow gap. \"HSE06, relaxed\" is no single point, but has each structure converged again in HSE06. At each charge DFT relaxed starting structures about the site. Where a first round of those gave a form of the wanted sort, with an even number of electrons, a learned potential proposed more. The lowest form of that sort was taken, which needn't be the lowest in the cell. Where hops were searched, it then settled, step by step, into any lower minimum that it reaches with its charge kept, either over less than 0.2 eV or, if that minimum is no hop away, by a way no higher than its lowest hop. The film wasn't annealed about it. At −2 the added O is an oxide ion like the rest, and is taken to be the one that is left over when all O are matched to the perfect film's sites by the least movement. At 0 two O are bonded, as a peroxide. The first starts lay within about 3.5 Å of the chosen O, and were followed wherever they relaxed to. The charge −1, which has one hole within 4.2 Å of the added O, was searched from their forms. A single hole counts as trapped if two atoms have at least 0.45 of its spin in r²SCAN, by Hirshfeld's moments. r²SCAN tends to spread a hole, and to distort the film too little about it. It may find none where a hybrid would, and the hybrids' single points may bind one too weakly. That, or a missed form, would make the correlation energy U too low. So a hole was also relaxed in HSE06 directly, with the metals pushed back from one O near the defect, and the spin set there. It began from r²SCAN's lowest minimum, or from the form with no hole, and r²SCAN's starts may include its result. In \"HSE06, relaxed\", levels and comparisons between sites take the lower of the two forms, unless that hole went over 4.2 Å away. Where it's over 0.1 eV the lower, those comparisons leave out the other methods' values that involve this charge, as a film's means always do. They leave out those values in every method where HSE06's hole didn't stay at the defect, and r²SCAN's lies over 0.2 eV above one that spread or went elsewhere. A formation energy has the Fermi level at the same method's conduction edge, counts O from ½O₂ at rest, and has Kumagai and Oba's correction for a charge's images. A level (q/q′) is the Fermi level at which those charges' lowest forms tie. Unless they say otherwise, levels are counted from the same method's conduction edge in the perfect cell, with its atoms at rest, so a positive one is in the band. The valence edge is that cell's highest filled level, and a level under it means that the holes would rather be in the band. Two charges' forms may lie at different places, and what is calculated from both then includes the energy of that move. The edges are from a 2×2×2 mesh through Γ. Electrons that spread over more than a quarter of the atoms are the band's, and give no value. Atoms' charges and spins, lengths and harmonic wavenumbers are r²SCAN's, the last with all but the defect's own atoms held. A free energy adds the ideal gases, those atoms' modes and an O₂'s spin states, less the chosen O's three modes for each O of the film that those atoms include or replace, and no other change in the film's vibrations or edges. To see whether the glass itself had relaxed, each of r²SCAN's forms was undone and relaxed, which can miss a gain. A form one hop away wasn't, and may include one. It's the end of a hop that was recorded, and others may end lower. In, Ga and Zn count as bonded to O, F or N within 2.65, 2.35 and 2.5 Å, and to Cl within 0.35 more. Two anions are bonded within 2.1 Å, or 2.3 with Cl. A metal's count of O leaves out an added O₂. Its bond to O is broken or made if it passes that length by 0.15 Å on both sides. Coordinates are in Å from the middle of the defect's anions, or from the O that has most of a lone hole, as are a form's distances to the chosen site and to other forms. The film's change leaves out any atom that is added or taken out, with its bonds.", "film's_making": "The film is modelled by 8 cubic, periodic and stoichiometric cells of 168 atoms, with no surface and no hydrogen of their own. A learned potential cooled each from a melt, at 10 K/ps from 1,900 to 700 K, at no pressure. r²SCAN relaxed the cells to zero pressure, though a cube keeps a shear stress of about 1 GPa, and aged them: it put a vacancy (neutral, and +2) or a proton at each O, or a hydride beside each metal atom, relaxed, undid that and relaxed again, and kept any form that was over 0.04 eV lower with no O–O or metal–metal bond. A wider search can still find lower ones. A sputtered or ALD film isn't made so, and its structure may differ.", "known_errors": "At 30 sites of ten such defects in three compositions, r²SCAN's search was repeated with up to twice the starts and other random shakes. Of their 55 forms, 51 kept their energy within 0.05 eV. The other four differed by 0.3 to 0.5 eV (20 to 35% of r²SCAN's mean gap), two each way, so a search can miss a lower form. In cells four times as large, relaxed again in r²SCAN at the lower cutoff and with no new search, 55 formation energies moved by 0.13 eV, and 39 levels by 0.12 (root mean squares; both about 9% of that gap). Those of charged added O, of two holes and of two trapped electrons moved by up to 0.5. At the same structures, 16 r²SCAN levels differed in VASP by 0.04 eV, and 47 formation energies by 0.08 (root mean squares; 3 and 6% of that gap). From each method's conduction edge, 27 two-electron levels of added O, and of N, F or Cl in an O's place, lay on average 0.60 eV higher in r²SCAN than in the RPA with G₀W₀'s edge, and 0.42 higher in HSE06 (20 and 14% of G₀W₀'s gap). DD-PBE0's and HISS's differed from the RPA's by 2 and 4% of it (root mean squares).", "lab_check": "No energy or level of this defect in an amorphous film was compared with a measurement, so those and their trends with composition are unchecked. We found no sound measured energy of a peroxide of In, Ga or Zn. In crystals, the enthalpies of making Li₂O₂, SrO₂ and BaO₂ from their metals' oxides and O₂ were compared with measured ones, at 298 K and with r²SCAN's harmonic modes. HSE06's were too high by 0.29 eV for each added O (a root mean square; 49% of their size), which misses our bar of 0.2 eV, DD-PBE0's by 49%, HISS's by 41% and r²SCAN's by 27%. HSE06's changes between metals were off by 17% of the measured changes, within our bar of 50%. HSE06's gap of amorphous InGaZnO₄ is 21% under measured ones, and DD-PBE0's and HISS's are 8 to 9% over.", "cell": {"atoms": "In12 Ga36 Zn24 O96", "side_Å": 12.82, "film's_density_g/cm³": 5.48}, "site": "cell 1, site 145, an O that was chosen at random, apart from its cell's others", "cell's_gap_eV": {"r²SCAN": 1.62, "HSE06": 2.77, "DD-PBE0": 3.9, "HISS": 3.68, "HSE06, relaxed": 2.83}, "calculated_static_permittivity_in_the_correction": 11.3, "charges": [{"charge": "0", "starting_structures": "48", "it_is": "a peroxide ion", "bonds": ["O–O at 1.505 Å"], "its_anions": [{"atom": "O", "its_metals_(and_how_many_O_each_has)": "Zn at 2.06 Å (4 O), In at 2.16 Å (5 O), Zn at 2.17 Å (5 O)", "Bader_charge_e": -0.74}, {"atom": "O", "its_metals_(and_how_many_O_each_has)": "Zn at 1.94 Å (4 O), Zn at 1.99 Å (5 O)", "Bader_charge_e": -0.67}], "from_the_chosen_site_Å": 3.06, "film's_change": {"furthest_move": "O by 0.61 Å", "move_over_0.5_Å": "1 O", "bonds_broken": "1 Zn–O"}, "atoms_within_3.5_Å_xyz": "O -0.74 0.11 -0.04; O 0.74 -0.11 0.04; Zn 0.03 -0.81 1.76; Zn 1.38 -1.22 -1.43; Zn -1.73 -1.02 -1.44; In -1.09 2.02 -0.98; O -0.17 -1.39 -2.59; O 0.91 2.59 -1.34; O 1.00 0.30 3.00; O -2.19 0.73 -2.26; O -1.79 -1.60 2.25; O 0.49 -2.79 1.69; O 2.55 -2.34 -0.38", "its_own_atoms'_wavenumbers_cm⁻¹": [869, 470, 402, 345, 271, 191], "formation_energy_eV": {"r²SCAN": 1.11, "HSE06": 1.28, "DD-PBE0": 1.26, "HISS": 1.21, "HSE06, relaxed": 1.27}, "to_add_for_a_free_energy_eV": {"against": "0.2 bar of O₂"}}, {"charge": "−1", "starting_structures": "7", "its_anions": [{"atom": "O", "its_metals_(and_how_many_O_each_has)": "Ga at 1.92 Å (5 O), Zn at 2.07 Å (5 O), Zn at 2.43 Å (5 O)", "Bader_charge_e": -0.93, "spin": 0.62}], "atoms_with_at_least_0.1_of_the_hole's_spin": [{"atom": "O", "its_metals_(and_how_many_O_each_has)": "Ga at 1.92 Å (5 O), Zn at 2.07 Å (5 O), Zn at 2.43 Å (5 O)", "Bader_charge_e": -0.93, "spin": 0.62, "is_the_defect's_own_atom": true}, {"atom": "O", "its_metals_(and_how_many_O_each_has)": "Zn at 1.89 Å (5 O), Ga at 1.98 Å (5 O), In at 2.15 Å (6 O), In at 2.25 Å (6 O)", "Bader_charge_e": -1.22, "spin": 0.15, "from_the_first_Å": 2.46, "is_the_defect's_own_atom": false}], "from_the_chosen_site_Å": 3.79, "film's_change": {"furthest_move": "Zn by 0.41 Å"}, "atoms_within_3.5_Å_xyz": "O 0.00 0.00 0.00; Ga 1.73 0.25 0.80; Zn -0.32 2.00 -0.46; Zn -1.64 -1.53 -0.92; O 0.97 2.08 0.91; O -0.45 -0.93 -2.46; Zn 1.45 -0.06 -2.26; O 1.86 -1.69 1.19; O 2.71 0.60 -0.87; O -2.13 1.76 -1.13; O 0.31 1.79 -2.38; O -0.57 -2.94 -0.05; Ga 1.27 -2.79 -0.18; Zn -1.40 0.79 -2.69; O 0.75 0.22 3.06; O 2.09 -2.02 -1.62; O -3.25 -0.85 0.06", "formation_energy_eV": {"r²SCAN": -0.03, "HSE06": 0.19, "DD-PBE0": -0.3, "HISS": -0.27, "HSE06, relaxed": 0.1}, "of_which_the_images'_correction_in_r²SCAN_eV": 0.13, "the_hole_as_it_relaxed_in_HSE06_directly,_with_that_method's_lengths_and_spins": {"its_anions": [{"atom": "O", "its_metals_(and_how_many_O_each_has)": "Ga at 2.02 Å (5 O), Zn at 2.26 Å (5 O), Zn at 2.29 Å (5 O)", "spin": 0.86}], "atoms_with_at_least_0.1_of_the_hole's_spin": [{"atom": "O", "its_metals_(and_how_many_O_each_has)": "Ga at 2.02 Å (5 O), Zn at 2.26 Å (5 O), Zn at 2.29 Å (5 O)", "spin": 0.86, "is_the_defect's_own_atom": true}], "from_the_chosen_site_Å": 3.78, "from_the_other_charges'_forms_Å": {"0": 3.1, "−2": 0.2}, "film's_change": {"furthest_move": "Zn by 0.37 Å"}, "formation_energy_eV": {"HSE06, relaxed": 0.1}}}, {"charge": "−2", "starting_structures": "39", "it_is": "an oxide ion", "its_anions": [{"atom": "O", "its_metals_(and_how_many_O_each_has)": "Ga at 1.86 Å (5 O), Zn at 1.94 Å (4 O), Zn at 2.02 Å (4 O), Zn at 2.43 Å (6 O)", "Bader_charge_e": -1.32}], "from_the_chosen_site_Å": 3.92, "film's_change": {"furthest_move": "Zn by 0.86 Å", "move_over_0.5_Å": "2 Zn", "bonds_broken": "1 Zn–O"}, "atoms_within_3.5_Å_xyz": "O 0.00 0.00 0.00; Ga 1.60 0.35 0.89; Zn -1.44 -1.19 -0.52; Zn -0.41 1.95 -0.35; Zn 1.26 -0.04 -2.08; O 0.91 2.22 1.01; O -0.64 -0.86 -2.41; O 1.82 -1.62 1.33; O 2.63 0.66 -0.77; O 0.17 1.84 -2.29; Ga 1.20 -2.70 -0.03; O -0.63 -2.90 0.07; O -2.26 1.83 -1.03; Zn -1.56 0.86 -2.61; O 1.98 -1.98 -1.52; O 0.65 0.30 3.14; O -3.29 -0.79 0.12", "its_own_atoms'_wavenumbers_cm⁻¹": [658, 432, 238], "highest_filled_Kohn–Sham_level,_where_it's_over_the_valence_edge_and_lies_at_the_defect,_from_the_conduction_edge_eV": {"r²SCAN": -0.98, "HSE06": -2.11, "DD-PBE0": -3.23, "HISS": -3.0, "HSE06, relaxed": -2.17}, "formation_energy_eV": {"r²SCAN": -1.08, "HSE06": -1.28, "DD-PBE0": -2.26, "HISS": -2.17, "HSE06, relaxed": -1.36}, "of_which_the_images'_correction_in_r²SCAN_eV": 0.51, "to_add_for_a_free_energy_eV": {"against": "0.2 bar of O₂", "100 °C": 0.38}}], "between_the_charges'_forms_in_r²SCAN_Å": {"0 and −1": 3.2, "0 and −2": 3.3, "−1 and −2": 0.2}, "levels_from_the_conduction_edge_eV": {"(0/−2)": {"r²SCAN": -1.1, "HSE06": -1.28, "DD-PBE0": -1.76, "HISS": -1.69, "HSE06, relaxed": -1.31}, "(0/−1)": {"r²SCAN": -1.14, "HSE06": -1.09, "DD-PBE0": -1.56, "HISS": -1.49, "HSE06, relaxed": -1.17}, "(−1/−2)": {"r²SCAN": -1.05, "HSE06": -1.47, "DD-PBE0": -1.95, "HISS": -1.89, "HSE06, relaxed": -1.46}}, "those_levels_over_the_valence_edge_eV": {"(0/−2)": {"r²SCAN": 0.52, "HSE06": 1.49, "DD-PBE0": 2.14, "HISS": 1.99, "HSE06, relaxed": 1.52}, "(0/−1)": {"r²SCAN": 0.48, "HSE06": 1.68, "DD-PBE0": 2.34, "HISS": 2.2, "HSE06, relaxed": 1.66}, "(−1/−2)": {"r²SCAN": 0.57, "HSE06": 1.3, "DD-PBE0": 1.95, "HISS": 1.79, "HSE06, relaxed": 1.38}}, "correlation_energy_U,_the_second_electron's_level_less_the_first's_eV": {"r²SCAN": 0.09, "HSE06": -0.38, "DD-PBE0": -0.39, "HISS": -0.41, "HSE06, relaxed": -0.29}, "stablest_of_these_charges_at_the_conduction_edge,_before_any_hop": {"r²SCAN": "−2", "HSE06": "−2", "DD-PBE0": "−2", "HISS": "−2", "HSE06, relaxed": "−2"}, "those_methods_agree_on_it": true, "note_on_the_runs": "A run of rough relaxations has up to four, with the time of all and the steps of the longest.", "run_times": ["rough r²SCAN relaxations of a search, in our DFT code, 34 runs (168 to 169 atoms): 70 to 2,011 s each on 4 vCPUs (AMD EPYC, Intel Xeon).", "relaxations with a learned potential, and not DFT, 2 runs (169 atoms): 7 to 11 s each on one shared H100.", "r²SCAN relaxation and single point, in our DFT code, 3 runs (169 atoms): 146 to 475 s each on 8 vCPUs (AMD EPYC, Intel Xeon).", "single points in HSE06, DD-PBE0, HISS, with the search for lower states, in our DFT code, 3 runs (169 atoms): 40 to 146 s each on one H100.", "HSE06 relaxation and single point, in our DFT code, 4 runs (169 atoms): 23 to 82 s each on one H100.", "r²SCAN force constants by finite differences, in our DFT code, 2 runs (169 atoms): 429 to 832 s each on 8 vCPUs (Intel Xeon).", "the molecule O₂ in each method, in our DFT code (2 atoms): 68 s on one H200.", "r²SCAN force constants by finite differences, in our DFT code (168 atoms): 12 s on one H200.", "rough r²SCAN relaxations of a search, in our DFT code (168 atoms): 8 s on one H200.", "r²SCAN relaxation and single point, in our DFT code (168 atoms): 15 s on one H200.", "single points in HSE06, DD-PBE0, HISS, with the search for lower states, in our DFT code (168 atoms): 44 s on one H200.", "HSE06 relaxation and single point, in our DFT code (168 atoms): 25 s on one H200.", "single points in r²SCAN, HSE06, DD-PBE0, HISS, with the search for lower states, in our DFT code (168 atoms): 123 s on one H200.", "single points in HSE06, with the search for lower states, in our DFT code (168 atoms): 35 s on one H200."]}